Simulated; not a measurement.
{"material": "ZrSe₃ on In₂Se₃-tet", "family": "stacked monolayers of unlike semiconductors", "design": {"first": "In2Se3-tet", "second": "ZrSe3"}, "what": "The band offsets of one monolayer on another. The barrier for an electron is the second sheet's conduction edge less the first's, and for a hole the first's valence edge less the second's. Where a sheet's two faces are of different elements, the one named last faces the other sheet. A polar sheet's free structure may be given either way up. No sheet's stability was tested. Structures are Cartesian, in Å.", "method": "Each free sheet is relaxed in r²SCAN+rVV10 within its structure type, after a rough relaxation in PBEsol. Its band edges against the vacuum are HSE06's, with r²SCAN's shift by spin–orbit coupling. A slightly strained common cell, relaxed in r²SCAN+rVV10, adds the dipole that joining makes. It stands for a twisted or incommensurate stack, on which the spacing and binding depend. The sheets' mixing of states and screening of each other are left out, as are excitons, and an alloy is one ordered cell. All is in VASP, without spin polarisation.", "check_against_measurements": {"summary": "No barrier for electrons was scored against a measurement in this family. Five between dichalcogenides of Mo, W or Pt were missed by 0.07 eV on average (Baranowski 2017, Li 2021, Catanzaro 2023, Zhao 2024, Zhang 2025). The one that was found for another sheet, from MoS₂ into BN, is converted from two measurements for holes that disagree (Xing 2020, Huberich 2026), and the calculation is 1.3 eV under their mean. The barrier for holes failed its check, mostly through doubtful measurements that it missed by up to 2.8 eV, as from WSe₂ into SnS₂ (Zribi 2019). It was 0.4 to 0.5 eV too small into BN from three dichalcogenides (Ulstrup 2019, Sushko 2020, Magorrian 2022), and 0.4 too large from MoSe₂ into PbI₂ (Xiao 2020). From WS₂ into GaS it is 0.97 eV, against 0.58 for stoichiometric GaS and 0.92 for a sulphur-poor film (Lu 2021). The least change below is a guess from those misses. No binding energy was checked.", "properties": {"barrier for electrons": {"bar": "unchecked", "least_change_taken_as_resolved": "0.6 eV"}}, "failed": {"barrier for holes": "an error in a change of 1.12 eV, against a bar of 0.35 and 1.07 for predicting no change, mostly through three doubtful measurements among nine"}}, "caution": "Some of these results are doubtful; see the notes after them.", "first": {"name": "In2Se3-tet", "formula": "In2Se3", "structure_type": "the polar α form, whose octahedral In is nearer the other sheet for oct, and whose tetrahedral In for tet", "edges_against_the_facing_vacuum_eV": {"r2SCAN": {"valence": -5.31, "conduction": -4.104}, "HSE06": {"valence": -5.556, "conduction": -3.999}, "HSE06_with_spin_orbit_shift": {"valence": -5.501, "conduction": -3.997}}, "edges_in_this_cell's_zone": ["Γ", "Γ"], "gap_eV": 1.504, "least_direct_gap_eV": 1.504, "vacuum_rise_from_far_to_facing_side_eV": -1.433, "before_relaxing": {"symbols": ["Se", "In", "Se", "In", "Se"], "cell": [[4.0348, 0.0, 0.0], [-2.0174, 3.494239, 0.0], [0.0, 0.0, 20.217328]], "positions": [[0.0, 0.0, 7.0], [0.0, 2.329493, 8.199109], [0.0, 2.329493, 10.819109], [2.0174, 1.164746, 12.018218], [0.0, 0.0, 13.217328]]}, "relaxed": {"symbols": ["Se", "In", "Se", "In", "Se"], "cell": [[4.032916, 0.0, 0.0], [-2.016458, 3.492607, 0.0], [0.0, 0.0, 20.744168]], "positions": [[0.0, 0.0, 7.0], [-0.0, 2.328405, 8.237844], [-0.0, 2.328405, 10.748834], [2.016458, 1.164202, 12.42927], [0.0, 0.0, 13.744168]]}}, "second": {"name": "ZrSe3", "formula": "ZrSe3", "structure_type": "chains of trigonal prisms, like ZrSe₃", "edges_against_the_facing_vacuum_eV": {"r2SCAN": {"valence": -5.631, "conduction": -4.781}, "HSE06": {"valence": -5.872, "conduction": -4.564}, "HSE06_with_spin_orbit_shift": {"valence": -5.779, "conduction": -4.558}}, "edges_in_this_cell's_zone": ["Γ", "0.58 Å⁻¹ from Γ"], "gap_eV": 1.222, "least_direct_gap_eV": 1.316, "vacuum_rise_from_far_to_facing_side_eV": 0.0, "before_relaxing": {"symbols": ["Zr", "Se", "Se", "Se", "Zr", "Se", "Se", "Se"], "cell": [[3.77, 0.0, 0.0], [0.0, 5.41, 0.0], [0.0, 0.0, 20.20238]], "positions": [[2.8275, 0.740069, 8.630233], [0.9425, 1.890623, 7.0], [2.8275, 3.430398, 9.604625], [0.9425, 4.950692, 7.056215], [0.9425, 3.436459, 11.572147], [0.9425, 0.74613, 10.597755], [2.8275, 2.285904, 13.20238], [2.8275, 4.635835, 13.146165]]}, "relaxed": {"symbols": ["Zr", "Se", "Se", "Se", "Zr", "Se", "Se", "Se"], "cell": [[3.763781, 0.0, 0.0], [0.0, 5.453173, 0.0], [0.0, 0.0, 20.240007]], "positions": [[2.822836, 0.739144, 8.64573], [0.940945, 1.901928, 7.0], [2.822836, 3.465939, 9.609542], [0.940945, 5.005818, 7.026639], [0.940945, 3.470714, 11.594277], [0.940945, 0.743919, 10.630465], [2.822836, 2.307929, 13.240007], [2.822836, 4.657212, 13.213368]]}}, "alignment": "type II, with electrons in ZrSe₃ and holes in In₂Se₃-tet, 0.94 eV apart", "barriers_from_first_into_second_eV": {"electron": -0.565, "hole": 0.282}, "stack": {"principal_strains": [[0.0292, 0.001], [-0.001, -0.0269]], "spacing_A": 3.518, "rigid_binding_meV_per_A2": 13.99, "rise_of_second_sheet_by_the_dipole_eV": -0.004, "before_relaxing": {"symbols": ["Se", "In", "Se", "In", "Se", "Se", "In", "Se", "In", "Se", "Se", "In", "Se", "In", "Se", "Se", "In", "Se", "In", "Se", "Se", "In", "Se", "In", "Se", "Se", "In", "Se", "In", "Se", "Se", "In", "Se", "In", "Se", "Se", "In", "Se", "In", "Se", "Se", "In", "Se", "In", "Se", "Se", "In", "Se", "In", "Se", "Se", "In", "Se", "In", "Se", "Zr", "Se", "Se", "Se", "Zr", "Se", "Se", "Se", "Zr", "Se", "Se", "Se", "Zr", "Se", "Se", "Se", "Zr", "Se", "Se", "Se", "Zr", "Se", "Se", "Se", "Zr", "Se", "Se", "Se", "Zr", "Se", "Se", "Se", "Zr", "Se", "Se", "Se", "Zr", "Se", "Se", "Se", "Zr", "Se", "Se", "Se", "Zr", "Se", "Se", "Se", "Zr", "Se", "Se", "Se", "Zr", "Se", "Se", "Se", "Zr", "Se", "Se", "Se", "Zr", "Se", "Se", "Se"], "cell": [[10.788866, 0.0, 0.0], [0.376879, 14.795438, 0.0], [0.0, 0.0, 30.260175]], "positions": [[8.154803, 12.105358, 13.744168], [7.44383, 9.863625, 12.506324], [7.44383, 9.863625, 9.995334], [5.854835, 11.657012, 8.314898], [8.154803, 12.105358, 7.0], [9.032824, 8.070239, 13.744168], [8.321851, 5.828505, 12.506324], [8.321851, 5.828505, 9.995334], [6.732856, 7.621892, 8.314898], [9.032824, 8.070239, 7.0], [9.910845, 4.035119, 13.744168], [9.199871, 1.793386, 12.506324], [9.199871, 1.793386, 9.995334], [7.610877, 3.586773, 8.314898], [9.910845, 4.035119, 7.0], [4.265841, 13.450398, 13.744168], [3.554867, 11.208665, 12.506324], [3.554867, 11.208665, 9.995334], [1.965873, 13.002052, 8.314898], [4.265841, 13.450398, 7.0], [5.143862, 9.415279, 13.744168], [4.432888, 7.173545, 12.506324], [4.432888, 7.173545, 9.995334], [2.843894, 8.966932, 8.314898], [5.143862, 9.415279, 7.0], [6.021883, 5.380159, 13.744168], [5.310909, 3.138426, 12.506324], [5.310909, 3.138426, 9.995334], [3.721915, 4.931813, 8.314898], [6.021883, 5.380159, 7.0], [6.899904, 1.34504, 13.744168], [6.565809, 13.898744, 12.506324], [6.565809, 13.898744, 9.995334], [4.599936, 0.896694, 8.314898], [6.899904, 1.34504, 7.0], [1.2549, 10.760318, 13.744168], [0.543926, 8.518585, 12.506324], [0.543926, 8.518585, 9.995334], [9.743798, 10.311972, 8.314898], [1.2549, 10.760318, 7.0], [2.13292, 6.725199, 13.744168], [1.421947, 4.483466, 12.506324], [1.421947, 4.483466, 9.995334], [10.621819, 6.276853, 8.314898], [2.13292, 6.725199, 7.0], [3.010941, 2.69008, 13.744168], [2.299968, 0.448346, 12.506324], [2.299968, 0.448346, 9.995334], [0.710974, 2.241733, 8.314898], [3.010941, 2.69008, 7.0], [0.0, 0.0, 13.744168], [10.454771, 12.553704, 12.506324], [10.454771, 12.553704, 9.995334], [8.865777, 14.347091, 8.314898], [0.0, 0.0, 7.0], [1.253176, 8.492433, 21.614445], [2.450545, 10.341864, 23.260175], [3.950599, 8.492433, 20.650633], [5.521001, 10.341864, 23.233536], [4.002433, 10.341864, 18.665898], [1.30501, 10.341864, 19.62971], [2.805063, 8.492433, 17.020168], [5.12904, 8.492433, 17.046807], [6.647609, 8.492433, 21.614445], [7.844978, 10.341864, 23.260175], [9.345032, 8.492433, 20.650633], [10.915434, 10.341864, 23.233536], [9.396866, 10.341864, 18.665898], [6.699443, 10.341864, 19.62971], [8.199496, 8.492433, 17.020168], [10.523473, 8.492433, 17.046807], [1.158957, 4.793574, 21.614445], [2.356325, 6.643004, 23.260175], [3.856379, 4.793574, 20.650633], [5.426781, 6.643004, 23.233536], [3.908213, 6.643004, 18.665898], [1.21079, 6.643004, 19.62971], [2.710843, 4.793574, 17.020168], [5.03482, 4.793574, 17.046807], [6.55339, 4.793574, 21.614445], [7.750758, 6.643004, 23.260175], [9.250812, 4.793574, 20.650633], [10.821214, 6.643004, 23.233536], [9.302646, 6.643004, 18.665898], [6.605223, 6.643004, 19.62971], [8.105276, 4.793574, 17.020168], [10.429253, 4.793574, 17.046807], [1.064737, 1.094715, 21.614445], [2.262106, 2.944145, 23.260175], [3.76216, 1.094715, 20.650633], [5.332562, 2.944145, 23.233536], [3.813993, 2.944145, 18.665898], [1.11657, 2.944145, 19.62971], [2.616624, 1.094715, 17.020168], [4.940601, 1.094715, 17.046807], [6.45917, 1.094715, 21.614445], [7.656539, 2.944145, 23.260175], [9.156593, 1.094715, 20.650633], [10.726995, 2.944145, 23.233536], [9.208426, 2.944145, 18.665898], [6.511003, 2.944145, 19.62971], [8.011057, 1.094715, 17.020168], [10.335034, 1.094715, 17.046807], [1.347396, 12.191293, 21.614445], [2.544765, 14.040723, 23.260175], [4.044819, 12.191293, 20.650633], [5.61522, 14.040723, 23.233536], [4.096652, 14.040723, 18.665898], [1.399229, 14.040723, 19.62971], [2.899283, 12.191293, 17.020168], [5.22326, 12.191293, 17.046807], [6.741829, 12.191293, 21.614445], [7.939198, 14.040723, 23.260175], [9.439252, 12.191293, 20.650633], [11.009653, 14.040723, 23.233536], [9.491085, 14.040723, 18.665898], [6.793662, 14.040723, 19.62971], [8.293716, 12.191293, 17.020168], [10.617693, 12.191293, 17.046807]]}, "relaxed": {"symbols": ["Se", "In", "Se", "In", "Se", "Se", "In", "Se", "In", "Se", "Se", "In", "Se", "In", "Se", "Se", "In", "Se", "In", "Se", "Se", "In", "Se", "In", "Se", "Se", "In", "Se", "In", "Se", "Se", "In", "Se", "In", "Se", "Se", "In", "Se", "In", "Se", "Se", "In", "Se", "In", "Se", "Se", "In", "Se", "In", "Se", "Se", "In", "Se", "In", "Se", "Zr", "Se", "Se", "Se", "Zr", "Se", "Se", "Se", "Zr", "Se", "Se", "Se", "Zr", "Se", "Se", "Se", "Zr", "Se", "Se", "Se", "Zr", "Se", "Se", "Se", "Zr", "Se", "Se", "Se", "Zr", "Se", "Se", "Se", "Zr", "Se", "Se", "Se", "Zr", "Se", "Se", "Se", "Zr", "Se", "Se", "Se", "Zr", "Se", "Se", "Se", "Zr", "Se", "Se", "Se", "Zr", "Se", "Se", "Se", "Zr", "Se", "Se", "Se", "Zr", "Se", "Se", "Se"], "cell": [[10.788866, 0.0, 0.0], [0.376879, 14.795438, 0.0], [0.0, 0.0, 30.47413]], "positions": [[8.148611, 12.107653, 13.648535], [7.451967, 9.84678, 12.460831], [7.438782, 9.865036, 9.947707], [5.845475, 11.66555, 8.286832], [8.159412, 12.10541, 7.004388], [9.031961, 8.067807, 13.65028], [8.337328, 5.811069, 12.460142], [8.318865, 5.828491, 9.946287], [6.720615, 7.631477, 8.290471], [9.032744, 8.070404, 7.0], [9.903185, 4.027784, 13.666451], [9.214189, 1.771001, 12.469318], [9.201408, 1.790659, 9.954312], [7.600029, 3.595267, 8.289423], [9.913431, 4.031056, 7.003071], [4.261078, 13.464949, 13.685563], [3.564651, 11.206133, 12.476244], [3.552734, 11.212673, 9.95959], [1.956146, 13.005558, 8.295637], [4.265881, 13.446709, 7.002288], [5.137526, 9.429185, 13.675004], [4.444494, 7.162942, 12.477626], [4.427053, 7.175901, 9.96103], [2.832509, 8.973855, 8.288902], [5.143522, 9.412844, 7.001621], [6.023691, 5.391821, 13.673539], [5.321401, 3.135788, 12.466264], [5.307105, 3.144491, 9.951502], [3.712395, 4.940542, 8.293536], [6.022337, 5.381007, 7.001181], [6.887912, 1.352689, 13.663565], [6.570446, 13.890497, 12.460666], [6.562652, 13.902491, 9.947284], [4.589866, 0.9046, 8.286252], [6.903939, 1.344167, 7.001008], [1.252837, 10.754711, 13.693061], [0.568741, 8.505886, 12.466541], [0.544457, 8.516879, 9.950812], [9.735562, 10.31867, 8.288298], [1.259035, 10.755906, 7.000848], [2.125915, 6.725706, 13.691673], [1.438078, 4.472628, 12.474451], [1.419868, 4.488679, 9.957882], [10.611616, 6.285167, 8.283512], [2.137806, 6.719646, 7.000725], [3.009265, 2.698693, 13.68505], [2.312321, 0.439698, 12.476982], [2.298091, 0.451608, 9.960059], [0.704438, 2.247872, 8.293232], [3.013801, 2.688047, 7.003293], [11.160602, 14.78664, 13.681014], [10.479223, 12.532173, 12.46873], [10.457116, 12.549252, 9.953302], [8.861828, 14.359501, 8.28941], [0.384238, 14.791969, 7.001635], [1.254445, 8.491576, 21.818012], [2.467255, 10.306713, 23.474069], [3.949053, 8.495051, 20.843545], [5.513969, 10.373695, 23.454908], [4.001909, 10.339826, 18.836728], [1.307322, 10.341987, 19.808456], [2.795843, 8.536615, 17.159649], [5.141884, 8.434934, 17.225034], [6.647641, 8.490111, 21.817977], [7.859314, 10.306626, 23.47377], [9.346498, 8.495692, 20.848727], [10.910781, 10.374363, 23.456001], [9.408375, 10.347732, 18.84732], [6.699222, 10.341498, 19.812199], [8.179641, 8.544548, 17.199224], [10.527238, 8.459609, 17.189802], [1.159737, 4.792809, 21.81724], [2.372351, 6.607728, 23.473084], [3.854121, 4.791655, 20.842466], [5.419609, 6.674435, 23.455049], [3.893949, 6.639282, 18.842012], [1.205768, 6.644191, 19.809485], [2.700144, 4.822356, 17.155248], [5.047018, 4.749748, 17.224618], [6.553286, 4.791332, 21.817664], [7.764934, 6.607412, 23.47413], [9.247776, 4.800901, 20.847128], [10.815995, 6.675496, 23.455659], [9.294684, 6.651172, 18.842225], [6.599843, 6.641337, 19.810418], [8.102232, 4.829073, 17.149525], [10.449525, 4.775511, 17.236165], [1.066575, 1.093003, 21.817038], [2.278251, 2.908797, 23.472524], [3.763643, 1.092668, 20.83822], [5.325335, 2.975869, 23.454804], [3.804119, 2.938293, 18.834866], [1.113417, 2.944015, 19.810256], [2.59569, 1.115425, 17.171981], [4.943996, 1.062001, 17.175657], [6.459317, 1.093236, 21.817657], [7.670695, 2.908877, 23.473987], [9.157707, 1.102798, 20.850473], [10.721946, 2.976678, 23.454684], [9.201116, 2.953015, 18.845249], [6.505899, 2.943473, 19.808592], [7.99902, 1.119484, 17.196261], [10.347579, 1.087013, 17.217237], [1.349853, 12.189516, 21.81807], [2.561458, 14.005754, 23.473486], [4.047183, 12.194622, 20.839507], [5.608252, 14.072626, 23.454882], [4.101341, 14.03695, 18.830212], [1.403441, 14.039065, 19.809342], [2.8791, 12.226906, 17.176683], [5.226751, 12.143688, 17.175629], [6.742367, 12.18958, 21.817721], [7.953566, 14.00567, 23.47358], [9.44529, 12.194674, 20.851731], [11.005174, 14.073436, 23.455132], [9.502737, 14.047798, 18.852161], [6.793704, 14.041975, 19.810544], [8.261487, 12.232227, 17.25206], [10.608109, 12.170308, 17.163791]]}}, "notes_on_the_results": {"warnings": ["One barrier is too near zero for this method to settle the type of alignment."]}, "run_times": ["r²SCAN+rVV10 relaxation of a free sheet in VASP, on 8×8 k-points (5 atoms): 721 s on 16 vCPUs (AMD EPYC).", "r²SCAN and HSE06 bands of a free sheet in VASP, on 12×12 k-points (5 atoms): 525 s on 16 vCPUs (Intel Xeon).", "r²SCAN bands of a free sheet with spin–orbit coupling in VASP, on 24×24 k-points (5 atoms): 746 s on 16 vCPUs (AMD EPYC).", "r²SCAN+rVV10 relaxation of a free sheet in VASP, on 9×6 k-points (8 atoms): 1,345 s on 16 vCPUs (Intel Xeon).", "r²SCAN and HSE06 bands of a free sheet in VASP, on 12×10 k-points (8 atoms): 1,225 s on 60 vCPUs (Intel Xeon).", "r²SCAN bands of a free sheet with spin–orbit coupling in VASP, on 12×10 k-points (8 atoms): 183 s on 60 vCPUs (Intel Xeon).", "r²SCAN+rVV10 search for the stack's spacing in VASP, on 2×2 k-points (119 atoms): 3,549 s on 60 vCPUs (AMD EPYC).", "r²SCAN+rVV10 relaxation of the stack in VASP, on 2×2 k-points, 2 runs (119 atoms): 2,713 to 6,783 s each on 60 vCPUs (AMD EPYC).", "r²SCAN+rVV10 energy and dipole of the stack in VASP, on 2×2 k-points (119 atoms): 2,913 s on 60 vCPUs (AMD EPYC).", "r²SCAN+rVV10 energy and dipole of the stack's lower sheet in VASP, on 2×2 k-points (55 atoms): 1,028 s on 60 vCPUs (AMD EPYC).", "r²SCAN+rVV10 energy and dipole of the stack's upper sheet in VASP, on 2×2 k-points (64 atoms): 963 s on 60 vCPUs (AMD EPYC)."]}